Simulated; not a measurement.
{"formula": "LaNi2Ir", "space_group": "R-3m", "property": "plasma frequency and Fermi velocity", "method": {"name": "r²SCAN", "program": "The DFT code and BoltzTraP2 26.3.1", "known_error": "In our tests on 28 metals, its plasma frequencies missed the measured ones by 13% in the median and were mostly too high, most of all in the magnets Fe and FeSn, at 1.7 and 2.6 times the measured."}, "notes": ["BoltzTraP2 interpolated the bands from 299 irreducible k-points. The sums over the Fermi surface are at 300 K, without spin–orbit coupling. The plasma frequency is Drude's, unscreened. All electrons are taken to have one mean free path λ, which isn't calculated. Correlations that make electrons heavier are left out."], "structure": {"cell": {"a": 4.217, "c": 14.286}, "sites": [["La", "3a", 0, 0, 0], ["Ni", "6c", 0, 0, 0.1878], ["Ir", "3b", 0, 0, 0.5]], "relaxed_in": "r²SCAN", "starting_structure": "a calculated one from the Alexandria database"}, "values": {"plasma_frequency_eV": 3.22, "rms_fermi_velocity_1e5_m_per_s": 4.74, "resistivity_times_mean_free_path_1e-16_ohm_m2": 24.2, "lowest_plasma_frequency_eV": 2.29, "highest_plasma_frequency_eV": 3.59, "resistivity_times_mean_free_path_along_best_axis_1e-16_ohm_m2": 19.8, "resistivity_times_mean_free_path_along_worst_axis_1e-16_ohm_m2": 43.1}, "ground_state": {"method": "r²SCAN", "program": "dft", "energy_above_hull_meV_per_atom": 46, "magnetic_order": "none"}, "notes_on_the_results": {"notes": ["The plasma frequency is 3.59 eV in the ab plane and 2.29 along c, with a root mean square of 3.22. On their own k-mesh, these sums have 0.32 states per eV and atom at the Fermi level.", "The resistivity times λ is 19.8 × 10⁻¹⁶ Ω m² in the ab plane and 43.1 along c, with a harmonic mean of 24.2.", "The remaining notes are on the crystal's structure and ground state.", "Spin–orbit coupling takes the ground state's density of states at the Fermi level from 0.34 to 0.44 per eV per atom."]}, "run_times": {"this_property": ["r²SCAN single point with band energies, 3 runs (4 atoms, 675 k-points): from 11 s (bands at 146 k-points) to 19 s (bands at 320 k-points) on 4 vCPUs (AMD EPYC), summing to 47 s.", "BoltzTraP2, band interpolation and Boltzmann transport, 2 runs (4 atoms, 3 bands): 5 s (146 irreducible k-points) and 6 s (299 irreducible k-points) on 4 vCPUs (Intel Xeon).", "Together these used 3.9 vCPU-minutes."]}}